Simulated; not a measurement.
{"material": "NiSi on Ga₂AsSb(001)", "family": "semiconductors under one contact", "design": {"semiconductor": "Ga2AsSb", "face": "(001)", "contact": "NiSi"}, "name": "NiSi on Ga₂AsSb(001)", "semiconductor": "Ga2AsSb", "semiconductor_face": "(001)", "contact": "NiSi", "contact_structure": "MnP type", "contact_space_group": "Pnma", "spin": "none, so any magnetic order is left out", "terminating_element": null, "segregated_element": null, "method": "Periodic cells of alternating semiconductor and contact, each with two interfaces and its own orientation of the contact, which takes the strain. The learned potential PET-MAD chose each cell's endings and arrangement. Our DFT code then relaxed all but the semiconductor's middle in r²SCAN (PAW, 480 eV). A barrier joins r²SCAN's Fermi level to the bulk's HSE06 band edges through the electrostatic potential in that middle, with spin–orbit coupling in the valence edge. It and the interface energy are means of the cell's two interfaces. The interface energy is against the bulk semiconductor and the strained contact, whose strain energy is the learned potential's, at the chemical potentials given, which are in the middle of any range that is left free, and against the pure element for any added atoms. That with no reservoir has each cell at the potentials that favour it least, of those that the two crystals allow with the difference between the two mixed elements held as given. A relaxation has settled once its forces are under 0.12 eV/Å and the next step promises under 0.03 eV, or once they are under 0.35 eV/Å and two steps have gained under 0.03 eV.", "check_against_measurements": {"summary": "The calculated electron barriers were compared with 84 published values, for cleanly laid metals and a few silicides on 16 semiconductors, and their difference between two semiconductors under one contact was 0.42 eV off (root mean square), or 0.38 eV without two partly finished cases. Diamond, SiC, GaN and ZnO were then set aside, as their barriers had been 0.6 to 1.2 eV off in separate checks of changing the contact, and on the other eleven it was 0.30 eV off, against 0.58 eV for predicting none, with barriers that were 0.16 eV too low on average, and nearly 0.4 eV on ZnS, ZnTe and CdTe. The difference between two contacts on one III–V crystal was worse than predicting none, and so was that between two nitrides or other such compounds on Si or Ge. On Ge, counting a later comparison, six of the seven contacts that were calculated under 0.35 eV measure 0.49 to 0.60. The ordered alloys, InAs, GaSb, AlSb, AlP, BP, BAs, BeTe, CdSe, the polar faces of CdS, compound contacts on any of these but Si and Ge, hole barriers, interface energies and the effect of changing the face are unchecked.", "properties": {"electron barrier": {"bar": "missed, with an error in a change of 0.42 eV, against a bar of 0.40 and 1.50 for predicting no change, once two partly finished cases are counted", "least_change_taken_as_resolved": "0.45 eV"}}, "failed": {"a barrier's change between two contacts on one III–V crystal": "an error in a change of 0.22 eV, against a bar of 0.40 and 0.17 for predicting no change", "a barrier's change between two nitrides or other such compounds on Si or Ge": "an error in a change of 0.36 eV, against a bar of 0.40 and 0.26 for predicting no change"}}, "notes": ["arsenic's chemical potential is against its layers as r²SCAN relaxed them, which lie much further apart than in grey arsenic", "every interface is clean and at 0 K; the search lets the outer 3 to 4 Å of each crystal mix, which for a reactive metal can take up most or all of the contact, as that may be only 11 Å thick", "the search is short and can miss the lowest arrangement, and the barriers have no image lowering or band bending", "the k-mesh is shifted to leave out the zone's centre, so states at a band's very edge aren't sampled; a negative barrier means that the Fermi level lies in the band, and its size is rough", "VASP supplied the band edges' small steps from the k-mesh to the true extrema, and the spin–orbit shift", "the two mixed elements' chemical potentials differ as the energies of formation of GaAs and GaSb do, or as nearly as the contact allows", "Ga₂AsSb is an ordered crystal, which stands for the alloy with equal parts", "a parent compound's calculated gap is 0.2 to 0.4 eV too narrow, so this crystal's is probably narrower than the real alloy's"], "caution": "Some of these results are doubtful; see the notes after them.", "electron_barrier_eV": 0.13, "hole_barrier_eV": 0.28, "hse06_band_gap_eV": 0.41, "interface_energy_J_per_m2": 1.11, "interface_energy_with_no_reservoir_J_per_m2": 1.62, "values_are": "means over the cells", "cells_without_a_result": 0, "barrier_standard_error_eV": 0.07, "barrier_standard_error_is": "from the 0.14 eV by which such a contact's cells usually scatter", "chemical_potentials_against_the_elements_eV": {"Ga": -0.2, "As": -0.63, "Sb": -0.2, "Ni": -0.48, "Si": -0.48}, "cells": [{"contact_face": "(110)", "contact_strains_percent": [6.0, -3.3], "area_angstrom2": 69.7, "formula": "As16Ga34Ni40Sb16Si35", "electron_barrier_eV": 0.18, "hole_barrier_eV": 0.23, "interface_energy_J_per_m2": 0.98, "rough_electron_barriers_at_the_semiconductors_upper_and_lower_faces_from_the_field_in_its_middle_eV": [0.27, 0.1], "k_mesh": [4, 4, 1], "largest_force_eV_per_angstrom": 0.073, "relaxation_settled": true, "thickest_mixed_layer_angstrom": 0.3, "contact_atoms": 75, "contact_atoms_over_3.6_angstrom_from_the_semiconductors": 46, "structure_from_the_learned_potential": {"lattice_angstrom": [[8.351, 0.0, 0.0], [0.0, 8.351, 0.0], [0.16, -0.257, 36.873]], "species": ["Si", "Si", "Ni", "Ni", "Ni", "Ni", "Si", "Si", "Si", "Si", "Ni", "Ni", "Ni", "Ni", "Si", "Si", "Si", "Si", "Ni", "Ni", "Ni", "Ni", "Ga", "Sb", "Sb", "Sb", "Sb", "Ga", "Ga", "Ga", "Ga", "As", "As", "As", "As", "Ga", "Ga", "Ga", "Ga", "Sb", "Sb", "Sb", "Sb", "Ga", "Ga", "Ga", "Ga", "As", "As", "As", "As", "Ga", "Ga", "Ga", "Ga", "Sb", "Sb", "Sb", "Sb", "Ga", "Ga", "Ga", "Ga", "As", "As", "As", "As", "Ga", "Ga", "Ga", "Ga", "Sb", "Sb", "Sb", "Sb", "Ga", "Ga", "Ga", "Ga", "As", "As", "As", "As", "Ga", "Ga", "Ga", "Ga", "Ni", "Ni", "Ni", "Ni", "Ga", "Si", "Si", "Si", "Ni", "Ni", "Ni", "Ni", "Si", "Si", "Si", "Si", "Ni", "Ni", "Ni", "Ni", "Si", "Si", "Si", "Si", "Ni", "Ni", "Ni", "Ni", "Si", "Si", "Si", "Si", "Ni", "Ni", "Ni", "Ni", "Si", "Si", "Si", "Si", "Ni", "Ni", "Ni", "Ni", "Si", "Si", "Si", "Si", "Ni", "Ni", "Ni", "Ni", "Si", "Si"], "cartesian_positions_angstrom": [[0.083, 4.96, -15.134], [4.25, 0.765, -15.13], [7.392, 7.087, -14.598], [3.212, 2.913, -14.546], [7.457, 2.934, -14.563], [3.278, 7.069, -14.521], [1.194, 1.918, -14.022], [5.375, 6.066, -14.013], [7.347, 0.831, -13.632], [3.175, 4.959, -13.5], [1.065, 8.124, -13.397], [5.281, 3.928, -13.342], [1.102, 4.053, -13.316], [5.291, 8.208, -13.312], [0.084, 6.078, -12.823], [4.285, 1.912, -12.814], [3.095, 8.093, -12.424], [7.316, 3.868, -12.394], [2.225, 1.768, -11.944], [6.37, 5.905, -11.882], [2.101, 6.189, -11.904], [6.282, 1.925, -11.833], [6.338, 8.101, -11.082], [0.172, 2.143, -10.488], [4.177, 6.164, -10.442], [4.127, 2.087, -10.17], [0.14, 6.304, -10.153], [4.162, 8.234, -8.703], [-0.002, 4.098, -8.685], [0.003, 0.147, -8.651], [4.15, 4.217, -8.634], [6.25, 8.351, -7.302], [6.265, 4.171, -7.304], [2.096, 0.006, -7.29], [2.064, 4.183, -7.275], [6.274, 6.264, -5.914], [6.255, 2.087, -5.911], [2.078, 6.274, -5.901], [2.096, 2.091, -5.901], [8.351, 6.264, -4.326], [0.0, 2.088, -4.326], [4.176, 6.264, -4.326], [4.176, 2.088, -4.326], [0.0, 0.0, -2.748], [0.0, 4.176, -2.748], [4.176, 0.0, -2.748], [4.176, 4.176, -2.748], [6.264, 8.351, -1.374], [6.264, 4.176, -1.374], [2.088, 0.0, -1.374], [2.088, 4.176, -1.374], [6.264, 6.264, 0.0], [6.264, 2.088, 0.0], [2.088, 6.264, 0.0], [2.088, 2.088, 0.0], [8.351, 6.264, 1.579], [0.0, 2.088, 1.579], [4.176, 6.264, 1.579], [4.176, 2.088, 1.579], [0.0, 0.0, 3.158], [0.0, 4.176, 3.158], [4.176, 0.0, 3.158], [4.176, 4.176, 3.158], [6.264, 8.351, 4.531], [6.264, 4.176, 4.531], [2.088, 0.0, 4.531], [2.088, 4.176, 4.531], [6.231, 6.263, 5.921], [6.291, 2.089, 5.921], [2.114, 6.264, 5.917], [2.054, 2.088, 5.92], [4.173, 2.074, 7.451], [0.001, 6.251, 7.452], [4.169, 6.265, 7.557], [8.35, 2.096, 7.562], [0.027, 8.281, 9.081], [4.198, 4.102, 9.083], [4.209, 0.064, 9.113], [0.03, 4.248, 9.126], [2.091, 0.018, 10.452], [6.254, 4.199, 10.465], [6.296, 8.31, 10.467], [2.12, 4.137, 10.471], [7.132, 2.087, 11.657], [2.984, 6.263, 11.683], [1.284, 2.091, 11.915], [5.486, 6.259, 11.925], [1.866, 8.285, 12.807], [5.981, 4.033, 12.841], [1.819, 4.258, 12.832], [5.984, 0.123, 12.841], [0.622, 6.37, 13.116], [4.9, 2.117, 13.255], [8.059, 4.069, 13.61], [3.897, 8.237, 13.635], [2.78, 1.988, 14.096], [6.872, 6.145, 14.122], [2.812, 6.256, 14.238], [6.995, 2.066, 14.243], [4.851, 5.202, 14.496], [0.725, 0.999, 14.498], [2.67, 4.1, 14.93], [6.851, 8.261, 14.946], [4.774, 3.084, 15.404], [0.576, 7.261, 15.457], [0.649, 3.087, 15.478], [4.814, 7.269, 15.517], [7.958, 5.222, 15.938], [3.786, 1.056, 15.957], [6.856, 2.948, 16.338], [2.667, 7.131, 16.338], [1.644, 0.871, 16.774], [5.82, 5.04, 16.759], [5.87, 0.89, 16.838], [1.691, 5.067, 16.815], [7.966, 8.207, 17.32], [3.792, 4.026, 17.306], [1.487, 2.94, 17.683], [5.672, 7.107, 17.69], [3.572, 1.893, 18.178], [7.757, 6.064, 18.169], [7.786, 1.938, 18.211], [3.616, 6.112, 18.201], [2.557, 8.217, 18.695], [6.73, 4.047, 18.692], [5.656, 1.72, 19.064], [1.493, 5.879, 19.059], [0.427, 7.989, 19.542], [4.6, 3.821, 19.543], [4.646, 8.037, 19.559], [0.468, 3.858, 19.563], [6.732, 6.983, 20.065], [2.562, 2.807, 20.084], [0.241, 1.723, 20.432], [4.412, 5.902, 20.441], [2.32, 0.684, 20.944], [6.498, 4.862, 20.94], [6.562, 0.708, 20.992], [2.398, 4.875, 21.004], [1.359, 6.966, 21.404], [5.517, 2.803, 21.421]]}, "structure_relaxed_in_r2scan": {"lattice_angstrom": [[8.351, 0.0, 0.0], [0.0, 8.351, 0.0], [0.206, -0.194, 36.858]], "species": ["Si", "Si", "Ni", "Ni", "Ni", "Ni", "Si", "Si", "Si", "Si", "Ni", "Ni", "Ni", "Ni", "Si", "Si", "Si", "Si", "Ni", "Ni", "Ni", "Ni", "Ga", "Sb", "Sb", "Sb", "Sb", "Ga", "Ga", "Ga", "Ga", "As", "As", "As", "As", "Ga", "Ga", "Ga", "Ga", "Sb", "Sb", "Sb", "Sb", "Ga", "Ga", "Ga", "Ga", "As", "As", "As", "As", "Ga", "Ga", "Ga", "Ga", "Sb", "Sb", "Sb", "Sb", "Ga", "Ga", "Ga", "Ga", "As", "As", "As", "As", "Ga", "Ga", "Ga", "Ga", "Sb", "Sb", "Sb", "Sb", "Ga", "Ga", "Ga", "Ga", "As", "As", "As", "As", "Ga", "Ga", "Ga", "Ga", "Ni", "Ni", "Ni", "Ni", "Ga", "Si", "Si", "Si", "Ni", "Ni", "Ni", "Ni", "Si", "Si", "Si", "Si", "Ni", "Ni", "Ni", "Ni", "Si", "Si", "Si", "Si", "Ni", "Ni", "Ni", "Ni", "Si", "Si", "Si", "Si", "Ni", "Ni", "Ni", "Ni", "Si", "Si", "Si", "Si", "Ni", "Ni", "Ni", "Ni", "Si", "Si", "Si", "Si", "Ni", "Ni", "Ni", "Ni", "Si", "Si"], "cartesian_positions_angstrom": [[0.074, 4.973, -15.132], [4.229, 0.777, -15.124], [7.393, 7.106, -14.612], [3.214, 2.94, -14.576], [7.458, 2.945, -14.595], [3.268, 7.072, -14.527], [1.203, 1.93, -14.022], [5.379, 6.078, -14.022], [7.348, 0.85, -13.624], [3.181, 4.966, -13.496], [1.065, 8.133, -13.419], [5.288, 3.929, -13.365], [1.096, 4.062, -13.342], [5.285, 8.223, -13.337], [0.104, 6.096, -12.844], [4.286, 1.944, -12.827], [3.096, 8.105, -12.451], [7.327, 3.851, -12.422], [2.242, 1.765, -11.932], [6.397, 5.898, -11.891], [2.115, 6.202, -11.915], [6.28, 1.917, -11.828], [6.297, 8.085, -11.095], [0.182, 2.125, -10.477], [4.178, 6.123, -10.433], [4.141, 2.089, -10.159], [0.144, 6.298, -10.17], [4.159, 8.221, -8.722], [-0.02, 4.086, -8.699], [0.013, 0.134, -8.659], [4.154, 4.212, -8.616], [6.253, 8.35, -7.313], [6.266, 4.17, -7.292], [2.101, -0.003, -7.288], [2.059, 4.175, -7.277], [6.277, 6.267, -5.915], [6.255, 2.076, -5.911], [2.076, 6.264, -5.902], [2.097, 2.082, -5.904], [8.351, 6.264, -4.326], [0.0, 2.088, -4.326], [4.176, 6.264, -4.326], [4.176, 2.088, -4.326], [0.0, 0.0, -2.748], [0.0, 4.176, -2.748], [4.176, 0.0, -2.748], [4.176, 4.176, -2.748], [6.264, 8.351, -1.374], [6.264, 4.176, -1.374], [2.088, 0.0, -1.374], [2.088, 4.176, -1.374], [6.264, 6.264, 0.0], [6.264, 2.088, 0.0], [2.088, 6.264, 0.0], [2.088, 2.088, 0.0], [8.351, 6.264, 1.579], [0.0, 2.088, 1.579], [4.176, 6.264, 1.579], [4.176, 2.088, 1.579], [0.0, 0.0, 3.158], [0.0, 4.176, 3.158], [4.176, 0.0, 3.158], [4.176, 4.176, 3.158], [6.264, 8.351, 4.531], [6.264, 4.176, 4.531], [2.088, 0.0, 4.531], [2.088, 4.176, 4.531], [6.239, 6.26, 5.919], [6.299, 2.085, 5.92], [2.125, 6.259, 5.92], [2.063, 2.086, 5.92], [4.185, 2.058, 7.452], [0.007, 6.234, 7.451], [4.186, 6.252, 7.555], [8.359, 2.081, 7.556], [0.057, 8.266, 9.076], [4.228, 4.087, 9.08], [4.232, 0.039, 9.116], [0.05, 4.218, 9.122], [2.117, -0.032, 10.462], [6.28, 4.162, 10.476], [6.327, 8.278, 10.449], [2.147, 4.108, 10.449], [7.203, 2.058, 11.699], [3.03, 6.23, 11.726], [1.379, 2.08, 11.831], [5.559, 6.244, 11.853], [1.825, 8.29, 12.851], [5.932, 4.017, 12.886], [1.762, 4.287, 12.828], [5.935, 0.159, 12.826], [0.584, 6.362, 13.104], [4.855, 2.103, 13.243], [8.019, 4.069, 13.646], [3.867, 8.236, 13.663], [2.75, 1.986, 14.124], [6.832, 6.143, 14.146], [2.796, 6.25, 14.252], [6.969, 2.059, 14.262], [4.812, 5.214, 14.492], [0.68, 1.019, 14.49], [2.608, 4.096, 14.918], [6.785, 8.252, 14.929], [4.737, 3.094, 15.382], [0.54, 7.274, 15.431], [0.599, 3.065, 15.543], [4.762, 7.242, 15.585], [7.922, 5.224, 15.937], [3.757, 1.05, 15.955], [6.804, 2.95, 16.354], [2.61, 7.129, 16.352], [1.61, 0.877, 16.783], [5.781, 5.044, 16.777], [5.832, 0.892, 16.85], [1.65, 5.072, 16.822], [7.94, 8.206, 17.296], [3.76, 4.026, 17.275], [1.485, 2.952, 17.7], [5.681, 7.118, 17.705], [3.587, 1.904, 18.17], [7.77, 6.074, 18.169], [7.787, 1.936, 18.19], [3.618, 6.114, 18.178], [2.553, 8.234, 18.682], [6.73, 4.056, 18.671], [5.672, 1.747, 19.072], [1.508, 5.896, 19.061], [0.439, 8.036, 19.523], [4.611, 3.876, 19.515], [4.638, 8.072, 19.551], [0.456, 3.888, 19.566], [6.745, 7.024, 20.051], [2.575, 2.847, 20.059], [0.268, 1.756, 20.423], [4.439, 5.944, 20.444], [2.36, 0.732, 20.93], [6.542, 4.912, 20.919], [6.588, 0.742, 21.002], [2.431, 4.911, 20.996], [1.399, 7.025, 21.373], [5.555, 2.864, 21.385]]}}, {"contact_face": "(001)", "contact_strains_percent": [5.1, -2.9], "area_angstrom2": 104.6, "formula": "As24Ga54Ni61Sb24Si48", "electron_barrier_eV": 0.11, "hole_barrier_eV": 0.3, "interface_energy_J_per_m2": 1.19, "k_mesh": [4, 2, 1], "largest_force_eV_per_angstrom": 0.084, "relaxation_settled": true, "thickest_mixed_layer_angstrom": 0.9, "contact_atoms": 109, "contact_atoms_over_3.6_angstrom_from_the_semiconductors": 57, "structure_from_the_learned_potential": {"lattice_angstrom": [[8.351, 0.0, 0.0], [0.0, 12.527, 0.0], [-0.489, 0.585, 36.814]], "species": ["Ni", "Ni", "Ni", "Ni", "Ni", "Ni", "Si", "Si", "Si", "Si", "Si", "Si", "Si", "Si", "Si", "Si", "Si", "Ni", "Si", "Ni", "Ni", "Ni", "Ni", "Ni", "Ni", "Ni", "Ni", "Ni", "Ga", "Ga", "Ni", "Ga", "Ga", "Ga", "Ni", "Ni", "Ga", "Ga", "Sb", "Sb", "Sb", "Sb", "Sb", "Sb", "Ga", "Ga", "Ga", "Ga", "Ga", "Ga", "As", "As", "As", "As", "As", "As", "Ga", "Ga", "Ga", "Ga", "Ga", "Ga", "Sb", "Sb", "Sb", "Sb", "Sb", "Sb", "Ga", "Ga", "Ga", "Ga", "Ga", "Ga", "As", "As", "As", "As", "As", "As", "Ga", "Ga", "Ga", "Ga", "Ga", "Ga", "Sb", "Sb", "Sb", "Sb", "Sb", "Sb", "Ga", "Ga", "Ga", "Ga", "Ga", "Ga", "As", "As", "As", "As", "As", "As", "Ga", "Ga", "Ga", "Ga", "Ga", "Ga", "Sb", "Sb", "Sb", "Sb", "Sb", "Sb", "Ga", "Ga", "Ga", "Ga", "Ga", "Ga", "As", "As", "As", "As", "As", "As", "Ga", "Ga", "Ga", "Ga", "Ni", "Ni", "Ni", "Ni", "Ga", "Ni", "Ni", "Ni", "Ni", "Ni", "Ni", "Ni", "Si", "Si", "Si", "Si", "Si", "Si", "Ni", "Si", "Si", "Si", "Si", "Si", "Si", "Ni", "Ni", "Ni", "Ni", "Ni", "Ni", "Ni", "Ni", "Ni", "Ni", "Ni", "Ni", "Si", "Si", "Si", "Si", "Si", "Si", "Si", "Si", "Si", "Si", "Si", "Si", "Ni", "Ni", "Ni", "Ni", "Ni", "Ni", "Ni", "Ni", "Ni", "Ni", "Ni", "Ni", "Si", "Si", "Si", "Si", "Si", "Si", "Si", "Si", "Si", "Si", "Si", "Si", "Ni", "Ni", "Ni", "Ni", "Ni", "Ni"], "cartesian_positions_angstrom": [[3.631, 0.578, -15.548], [0.757, 2.73, -15.562], [6.169, 4.927, -15.511], [3.497, 6.847, -15.512], [0.793, 8.964, -15.493], [6.414, 11.201, -15.514], [1.288, 0.347, -15.1], [4.17, 10.789, -14.971], [6.939, 2.777, -14.961], [6.872, 8.918, -14.911], [3.967, 4.5, -14.827], [1.225, 6.591, -14.831], [7.024, 6.42, -14.005], [4.479, 8.249, -14.079], [4.6, 1.909, -13.948], [1.791, 10.311, -13.97], [7.284, 0.266, -13.906], [2.321, 1.848, -13.85], [1.543, 4.064, -13.741], [5.17, 12.225, -13.571], [2.306, 8.0, -13.449], [4.845, 5.995, -13.389], [7.791, 10.376, -13.394], [8.275, 2.407, -13.156], [0.851, 12.379, -12.901], [3.932, 10.043, -12.774], [0.553, 5.926, -12.741], [3.706, 3.65, -12.739], [6.437, 4.186, -12.656], [3.115, 12.353, -12.532], [6.082, 1.777, -12.242], [0.248, 8.313, -12.336], [6.033, 8.746, -12.265], [2.772, 5.924, -12.062], [6.7, 6.503, -11.748], [1.667, 10.25, -11.766], [5.982, 11.372, -11.601], [1.962, 2.103, -11.579], [7.968, 2.094, -10.414], [4.336, 2.168, -10.387], [4.701, 6.273, -10.288], [8.191, 10.587, -10.216], [3.679, 10.293, -10.218], [0.242, 6.165, -10.195], [4.091, 12.537, -8.779], [0.016, 8.352, -8.695], [4.312, 4.187, -8.667], [8.345, 4.084, -8.649], [4.187, 8.274, -8.624], [8.299, 0.126, -8.618], [6.182, 0.001, -7.32], [6.315, 4.161, -7.217], [6.281, 8.354, -7.289], [2.06, 12.589, -7.307], [2.146, 4.157, -7.348], [2.086, 8.349, -7.279], [6.26, 10.447, -5.915], [6.253, 2.057, -5.894], [6.27, 6.28, -5.893], [2.088, 10.462, -5.922], [2.1, 2.118, -5.908], [2.083, 6.246, -5.924], [0.0, 10.439, -4.326], [8.351, 2.088, -4.326], [0.0, 6.264, -4.326], [4.176, 10.439, -4.326], [4.176, 2.088, -4.326], [4.176, 6.264, -4.326], [0.0, 0.0, -2.748], [8.351, 4.176, -2.748], [8.351, 8.351, -2.748], [4.176, 12.527, -2.748], [4.176, 4.176, -2.748], [4.176, 8.351, -2.748], [6.264, 0.0, -1.374], [6.264, 4.176, -1.374], [6.264, 8.351, -1.374], [2.088, 12.527, -1.374], [2.088, 4.176, -1.374], [2.088, 8.351, -1.374], [6.264, 10.439, 0.0], [6.264, 2.088, 0.0], [6.264, 6.264, 0.0], [2.088, 10.439, 0.0], [2.088, 2.088, 0.0], [2.088, 6.264, 0.0], [0.0, 10.439, 1.579], [8.351, 2.088, 1.579], [0.0, 6.264, 1.579], [4.176, 10.439, 1.579], [4.176, 2.088, 1.579], [4.176, 6.264, 1.579], [0.0, 0.0, 3.158], [8.351, 4.176, 3.158], [8.351, 8.351, 3.158], [4.176, 12.527, 3.158], [4.176, 4.176, 3.158], [4.176, 8.351, 3.158], [6.264, 0.0, 4.531], [6.264, 4.176, 4.531], [6.264, 8.351, 4.531], [2.088, 12.527, 4.531], [2.088, 4.176, 4.531], [2.088, 8.351, 4.531], [6.227, 10.464, 5.909], [6.222, 2.085, 5.9], [6.258, 6.247, 5.9], [2.07, 10.451, 5.921], [2.142, 2.066, 5.906], [2.102, 6.275, 5.917], [0.005, 2.072, 7.398], [8.347, 6.199, 7.48], [8.306, 10.505, 7.486], [4.197, 6.297, 7.526], [4.156, 10.518, 7.537], [4.192, 1.983, 7.577], [8.276, 8.346, 8.934], [4.187, 4.15, 9.028], [4.352, 8.436, 9.09], [0.107, 4.069, 9.045], [-0.066, 0.096, 9.088], [4.215, 12.464, 9.361], [2.068, 8.331, 10.145], [6.325, 4.019, 10.272], [6.415, 8.688, 10.562], [2.181, 3.879, 10.548], [1.936, 0.224, 10.588], [6.379, 12.329, 10.789], [1.707, 6.189, 11.392], [1.18, 10.469, 11.555], [6.095, 2.154, 11.877], [6.863, 5.728, 11.939], [1.964, 2.107, 12.141], [7.117, 10.476, 12.204], [4.514, 0.365, 12.306], [4.388, 6.593, 12.492], [4.338, 9.008, 12.542], [1.987, 8.478, 12.52], [6.418, 7.933, 12.72], [0.706, 12.436, 12.856], [2.89, 4.564, 12.871], [3.062, 10.83, 13.194], [0.494, 4.117, 13.152], [0.309, 6.634, 13.215], [8.335, 1.979, 13.296], [8.267, 8.878, 13.535], [5.32, 11.154, 13.533], [5.015, 4.792, 13.592], [2.736, 0.551, 13.631], [2.593, 6.711, 13.774], [6.565, 3.175, 14.04], [5.145, 1.229, 14.372], [7.751, 11.322, 14.332], [2.221, 3.021, 14.384], [5.049, 7.358, 14.608], [2.199, 9.342, 14.657], [7.668, 5.217, 14.684], [7.372, 1.055, 15.162], [7.24, 7.492, 15.165], [4.428, 9.674, 15.187], [4.371, 3.367, 15.214], [1.661, 11.705, 15.172], [1.592, 5.35, 15.209], [0.234, 9.619, 15.759], [0.297, 3.224, 15.718], [5.876, 11.692, 15.716], [3.072, 7.493, 15.868], [5.738, 5.44, 15.815], [3.132, 1.259, 15.763], [0.787, 7.219, 16.37], [0.889, 0.969, 16.401], [6.362, 9.351, 16.337], [3.505, 5.133, 16.42], [6.391, 3.022, 16.366], [3.596, 11.468, 16.346], [1.224, 10.949, 17.342], [1.148, 4.597, 17.369], [6.828, 0.471, 17.358], [3.999, 8.901, 17.363], [6.733, 6.792, 17.348], [3.998, 2.615, 17.383], [1.732, 8.583, 17.898], [1.78, 2.318, 17.943], [7.344, 10.685, 17.908], [4.462, 6.534, 17.894], [7.257, 4.464, 17.906], [4.567, 0.267, 17.868], [0.297, 6.495, 18.572], [0.394, 0.25, 18.598], [5.915, 8.629, 18.552], [3.088, 4.41, 18.614], [5.948, 2.353, 18.522], [3.147, 10.686, 18.56], [8.171, 8.851, 19.119], [8.189, 2.641, 19.078], [5.43, 11.006, 19.108], [2.53, 6.719, 19.132], [5.333, 4.716, 19.1], [2.648, 0.48, 19.098], [2.215, 9.281, 20.095], [2.224, 3.022, 20.187], [7.803, 11.401, 20.121], [4.916, 7.269, 20.042], [7.673, 5.18, 20.178], [5.009, 0.984, 20.053], [1.718, 11.617, 20.659], [1.584, 5.389, 20.746], [7.204, 1.323, 20.619], [4.484, 9.591, 20.588], [7.18, 7.55, 20.694], [4.484, 3.317, 20.693]]}, "structure_relaxed_in_r2scan": {"lattice_angstrom": [[8.351, 0.0, 0.0], [0.0, 12.527, 0.0], [-0.481, 0.573, 36.855]], "species": ["Ni", "Ni", "Ni", "Ni", "Ni", "Ni", "Si", "Si", "Si", "Si", "Si", "Si", "Si", "Si", "Si", "Si", "Si", "Ni", "Si", "Ni", "Ni", "Ni", "Ni", "Ni", "Ni", "Ni", "Ni", "Ni", "Ga", "Ga", "Ni", "Ga", "Ga", "Ga", "Ni", "Ni", "Ga", "Ga", "Sb", "Sb", "Sb", "Sb", "Sb", "Sb", "Ga", "Ga", "Ga", "Ga", "Ga", "Ga", "As", "As", "As", "As", "As", "As", "Ga", "Ga", "Ga", "Ga", "Ga", "Ga", "Sb", "Sb", "Sb", "Sb", "Sb", "Sb", "Ga", "Ga", "Ga", "Ga", "Ga", "Ga", "As", "As", "As", "As", "As", "As", "Ga", "Ga", "Ga", "Ga", "Ga", "Ga", "Sb", "Sb", "Sb", "Sb", "Sb", "Sb", "Ga", "Ga", "Ga", "Ga", "Ga", "Ga", "As", "As", "As", "As", "As", "As", "Ga", "Ga", "Ga", "Ga", "Ga", "Ga", "Sb", "Sb", "Sb", "Sb", "Sb", "Sb", "Ga", "Ga", "Ga", "Ga", "Ga", "Ga", "As", "As", "As", "As", "As", "As", "Ga", "Ga", "Ga", "Ga", "Ni", "Ni", "Ni", "Ni", "Ga", "Ni", "Ni", "Ni", "Ni", "Ni", "Ni", "Ni", "Si", "Si", "Si", "Si", "Si", "Si", "Ni", "Si", "Si", "Si", "Si", "Si", "Si", "Ni", "Ni", "Ni", "Ni", "Ni", "Ni", "Ni", "Ni", "Ni", "Ni", "Ni", "Ni", "Si", "Si", "Si", "Si", "Si", "Si", "Si", "Si", "Si", "Si", "Si", "Si", "Ni", "Ni", "Ni", "Ni", "Ni", "Ni", "Ni", "Ni", "Ni", "Ni", "Ni", "Ni", "Si", "Si", "Si", "Si", "Si", "Si", "Si", "Si", "Si", "Si", "Si", "Si", "Ni", "Ni", "Ni", "Ni", "Ni", "Ni"], "cartesian_positions_angstrom": [[3.622, 0.581, -15.586], [0.779, 2.738, -15.572], [6.211, 4.911, -15.564], [3.495, 6.882, -15.546], [0.806, 8.983, -15.521], [6.428, 11.177, -15.542], [1.272, 0.354, -15.088], [4.176, 10.794, -14.963], [6.956, 2.759, -14.933], [6.872, 8.885, -14.91], [3.987, 4.511, -14.906], [1.228, 6.598, -14.829], [7.031, 6.385, -14.006], [4.51, 8.254, -14.107], [4.589, 1.905, -13.976], [1.812, 10.284, -13.968], [7.292, 0.264, -13.914], [2.32, 1.819, -13.826], [1.581, 4.046, -13.762], [5.176, 12.229, -13.572], [2.328, 7.988, -13.466], [4.842, 5.997, -13.482], [7.835, 10.357, -13.454], [8.286, 2.436, -13.117], [0.868, 12.368, -12.921], [3.946, 10.037, -12.777], [0.56, 5.893, -12.746], [3.713, 3.673, -12.816], [6.398, 4.206, -12.642], [3.136, 12.345, -12.498], [6.064, 1.821, -12.238], [0.283, 8.288, -12.31], [6.053, 8.714, -12.259], [2.816, 5.935, -12.077], [6.684, 6.48, -11.751], [1.643, 10.262, -11.768], [5.94, 11.352, -11.593], [1.969, 2.123, -11.571], [7.963, 2.095, -10.41], [4.32, 2.189, -10.374], [4.675, 6.307, -10.241], [8.144, 10.592, -10.225], [3.639, 10.283, -10.201], [0.251, 6.135, -10.202], [4.09, 12.527, -8.784], [-0.007, 8.342, -8.719], [4.304, 4.21, -8.665], [8.316, 4.077, -8.648], [4.191, 8.287, -8.593], [8.301, 0.119, -8.622], [6.178, 0.007, -7.318], [6.302, 4.163, -7.203], [6.288, 8.36, -7.268], [2.06, 12.584, -7.3], [2.13, 4.149, -7.348], [2.071, 8.352, -7.279], [6.267, 10.455, -5.912], [6.254, 2.057, -5.891], [6.27, 6.28, -5.888], [2.087, 10.457, -5.923], [2.099, 2.119, -5.906], [2.074, 6.238, -5.929], [0.0, 10.439, -4.326], [8.351, 2.088, -4.326], [0.0, 6.264, -4.326], [4.176, 10.439, -4.326], [4.176, 2.088, -4.326], [4.176, 6.264, -4.326], [0.0, 0.0, -2.748], [8.351, 4.176, -2.748], [8.351, 8.351, -2.748], [4.176, 12.527, -2.748], [4.176, 4.176, -2.748], [4.176, 8.351, -2.748], [6.264, 0.0, -1.374], [6.264, 4.176, -1.374], [6.264, 8.351, -1.374], [2.088, 12.527, -1.374], [2.088, 4.176, -1.374], [2.088, 8.351, -1.374], [6.264, 10.439, 0.0], [6.264, 2.088, 0.0], [6.264, 6.264, 0.0], [2.088, 10.439, 0.0], [2.088, 2.088, 0.0], [2.088, 6.264, 0.0], [0.0, 10.439, 1.579], [8.351, 2.088, 1.579], [0.0, 6.264, 1.579], [4.176, 10.439, 1.579], [4.176, 2.088, 1.579], [4.176, 6.264, 1.579], [0.0, 0.0, 3.158], [8.351, 4.176, 3.158], [8.351, 8.351, 3.158], [4.176, 12.527, 3.158], [4.176, 4.176, 3.158], [4.176, 8.351, 3.158], [6.264, 0.0, 4.531], [6.264, 4.176, 4.531], [6.264, 8.351, 4.531], [2.088, 12.527, 4.531], [2.088, 4.176, 4.531], [2.088, 8.351, 4.531], [6.22, 10.466, 5.907], [6.219, 2.087, 5.907], [6.252, 6.242, 5.9], [2.07, 10.45, 5.925], [2.146, 2.06, 5.914], [2.097, 6.282, 5.923], [0.004, 2.084, 7.399], [8.337, 6.197, 7.477], [8.295, 10.517, 7.473], [4.195, 6.309, 7.522], [4.148, 10.522, 7.534], [4.189, 1.995, 7.588], [8.227, 8.355, 8.915], [4.19, 4.175, 9.028], [4.316, 8.441, 9.092], [0.133, 4.078, 9.062], [-0.1, 0.104, 9.079], [4.169, 12.475, 9.364], [2.009, 8.338, 10.097], [6.332, 4.043, 10.254], [6.383, 8.754, 10.561], [2.213, 3.901, 10.567], [1.878, 0.23, 10.567], [6.354, 12.311, 10.745], [1.647, 6.223, 11.357], [1.202, 10.473, 11.549], [6.115, 2.171, 11.83], [6.83, 5.719, 11.967], [1.984, 2.114, 12.158], [7.126, 10.502, 12.196], [4.578, 0.386, 12.334], [4.419, 6.556, 12.5], [4.325, 8.992, 12.526], [1.98, 8.473, 12.514], [6.433, 7.952, 12.708], [0.793, 12.423, 12.882], [2.852, 4.563, 12.848], [3.07, 10.82, 13.203], [0.503, 4.071, 13.193], [0.284, 6.625, 13.21], [8.277, 1.933, 13.184], [8.281, 8.9, 13.513], [5.331, 11.13, 13.541], [4.995, 4.737, 13.588], [2.795, 0.556, 13.638], [2.591, 6.705, 13.735], [6.577, 3.177, 14.046], [5.168, 1.223, 14.39], [7.773, 11.336, 14.319], [2.241, 3.021, 14.395], [5.063, 7.326, 14.576], [2.215, 9.333, 14.643], [7.682, 5.208, 14.693], [7.387, 1.064, 15.138], [7.255, 7.495, 15.155], [4.453, 9.64, 15.196], [4.408, 3.339, 15.257], [1.71, 11.697, 15.173], [1.604, 5.372, 15.205], [0.244, 9.633, 15.749], [0.32, 3.238, 15.736], [5.898, 11.664, 15.726], [3.086, 7.488, 15.848], [5.752, 5.436, 15.826], [3.151, 1.25, 15.784], [0.8, 7.223, 16.369], [0.897, 0.955, 16.394], [6.377, 9.321, 16.351], [3.515, 5.118, 16.424], [6.424, 2.992, 16.362], [3.628, 11.44, 16.348], [1.223, 10.972, 17.323], [1.15, 4.626, 17.361], [6.835, 0.484, 17.327], [3.996, 8.893, 17.366], [6.728, 6.807, 17.34], [3.995, 2.624, 17.408], [1.717, 8.588, 17.904], [1.763, 2.316, 17.953], [7.343, 10.677, 17.908], [4.446, 6.54, 17.905], [7.252, 4.45, 17.906], [4.572, 0.25, 17.873], [0.289, 6.503, 18.574], [0.383, 0.241, 18.598], [5.911, 8.624, 18.571], [3.074, 4.417, 18.632], [5.949, 2.335, 18.525], [3.134, 10.69, 18.554], [8.163, 8.859, 19.153], [8.182, 2.655, 19.117], [5.436, 11.004, 19.126], [2.527, 6.742, 19.148], [5.335, 4.723, 19.108], [2.645, 0.478, 19.109], [2.218, 9.292, 20.097], [2.24, 3.014, 20.196], [7.82, 11.377, 20.119], [4.928, 7.245, 20.062], [7.698, 5.14, 20.164], [5.025, 0.96, 20.056], [1.728, 11.623, 20.694], [1.597, 5.407, 20.764], [7.214, 1.318, 20.653], [4.49, 9.593, 20.598], [7.209, 7.528, 20.724], [4.507, 3.304, 20.698]]}}, {"contact_face": "(001)", "contact_strains_percent": [6.7, -4.4], "area_angstrom2": 104.6, "formula": "As23Ga54Ni61Sb23Si48", "electron_barrier_eV": 0.17, "hole_barrier_eV": 0.24, "interface_energy_J_per_m2": 1.14, "k_mesh": [4, 2, 1], "largest_force_eV_per_angstrom": 0.098, "relaxation_settled": true, "thickest_mixed_layer_angstrom": 0.4, "contact_atoms": 109, "contact_atoms_over_3.6_angstrom_from_the_semiconductors": 54, "structure_from_the_learned_potential": {"lattice_angstrom": [[4.176, 4.176, 0.0], [-12.527, 12.527, 0.0], [0.932, 2.373, 35.9]], "species": ["Ni", "Ni", "Ni", "Ni", "Ni", "Ni", "Si", "Si", "Si", "Si", "Si", "Si", "Si", "Si", "Si", "Si", "Si", "Si", "Ni", "Ni", "Ni", "Ni", "Ni", "Ni", "Ni", "Ni", "Ni", "Ni", "Ni", "Ni", "Ga", "Ga", "Ga", "Ni", "Sb", "Sb", "Ga", "Ga", "Ga", "Sb", "Sb", "Sb", "Ga", "Ga", "Ga", "Ga", "Ga", "Ga", "As", "As", "As", "As", "As", "As", "Ga", "Ga", "Ga", "Ga", "Ga", "Ga", "Sb", "Sb", "Sb", "Sb", "Sb", "Sb", "Ga", "Ga", "Ga", "Ga", "Ga", "Ga", "As", "As", "As", "As", "As", "As", "Ga", "Ga", "Ga", "Ga", "Ga", "Ga", "Sb", "Sb", "Sb", "Sb", "Sb", "Sb", "Ga", "Ga", "Ga", "Ga", "Ga", "Ga", "As", "As", "As", "As", "As", "As", "Ga", "Ga", "Ga", "Ga", "Ga", "Ga", "Sb", "Sb", "Sb", "Sb", "Sb", "Sb", "Ga", "Ga", "Ga", "Ga", "Ga", "Ga", "As", "As", "As", "As", "As", "Ga", "Ga", "Ga", "Ga", "Ga", "Ga", "Ni", "Ni", "Ni", "Ni", "Ni", "Ni", "Ni", "Ni", "Ni", "Ni", "Ni", "Ni", "Si", "Si", "Si", "Si", "Si", "Si", "Si", "Si", "Si", "Si", "Si", "Si", "Ni", "Ni", "Ni", "Ni", "Ni", "Ni", "Ni", "Ni", "Ni", "Ni", "Ni", "Ni", "Si", "Si", "Si", "Si", "Si", "Si", "Si", "Si", "Si", "Si", "Si", "Si", "Ni", "Ni", "Ni", "Ni", "Ni", "Ni", "Ni", "Ni", "Ni", "Ni", "Ni", "Ni", "Si", "Si", "Si", "Si", "Si", "Si", "Si", "Si", "Si", "Si", "Si", "Si", "Ni", "Ni", "Ni", "Ni", "Ni", "Ni"], "cartesian_positions_angstrom": [[-5.972, 11.714, -15.112], [0.276, 5.431, -15.028], [-9.526, 12.386, -15.089], [-0.47, 0.533, -15.052], [-6.625, 6.849, -14.984], [-3.126, 6.14, -14.939], [-7.537, 13.474, -14.641], [-8.214, 8.651, -14.529], [-4.662, 7.987, -14.435], [1.489, 1.632, -14.459], [-1.975, 2.342, -14.422], [-1.171, 7.29, -14.354], [0.002, 3.76, -13.563], [-6.291, 10.147, -13.542], [-9.841, 10.782, -13.536], [-2.676, 9.421, -13.404], [-3.277, 4.573, -13.326], [3.344, 3.226, -13.385], [-7.935, 11.937, -12.994], [-4.923, 6.396, -12.857], [-4.292, 11.215, -12.929], [-11.313, 12.558, -12.835], [-1.198, 5.627, -12.785], [1.783, 4.971, -12.764], [-7.56, 14.327, -12.542], [-8.233, 9.555, -12.458], [-4.53, 8.854, -12.325], [-1.047, 8.219, -12.264], [-1.792, 3.188, -12.29], [1.468, 2.51, -12.314], [-2.903, 6.95, -11.708], [-6.591, 7.854, -11.731], [-6.001, 12.646, -11.809], [-6.275, 10.365, -11.319], [-9.406, 13.466, -11.173], [-0.467, 1.27, -11.135], [0.411, 6.684, -11.126], [0.08, 4.081, -10.982], [-11.135, 11.127, -10.515], [-4.883, 5.824, -10.233], [-4.13, 10.325, -10.14], [-8.39, 10.301, -10.0], [-8.303, 16.579, -8.758], [0.041, 7.723, -8.639], [-8.458, 12.633, -8.668], [-4.206, 8.063, -8.66], [0.034, 4.959, -8.676], [-4.2, 12.396, -8.441], [-6.348, 12.562, -7.254], [-10.488, 12.656, -7.25], [-2.083, 8.203, -7.314], [-6.246, 8.284, -7.208], [2.117, 4.254, -7.4], [-2.044, 4.22, -7.39], [-6.276, 10.436, -5.896], [-10.443, 10.507, -5.904], [-2.11, 6.199, -5.895], [-6.257, 6.16, -5.911], [-10.453, 14.732, -5.909], [2.143, 6.318, -5.962], [-4.176, 10.439, -4.326], [-8.351, 10.439, -4.326], [0.0, 6.264, -4.326], [-4.176, 6.264, -4.326], [-8.351, 14.615, -4.326], [0.0, 2.088, -4.326], [-8.351, 8.351, -2.748], [-8.351, 12.527, -2.748], [-4.176, 4.176, -2.748], [-4.176, 8.351, -2.748], [0.0, 0.0, -2.748], [0.0, 4.176, -2.748], [-6.264, 12.527, -1.374], [-10.439, 12.527, -1.374], [-2.088, 8.351, -1.374], [-6.264, 8.351, -1.374], [2.088, 4.176, -1.374], [-2.088, 4.176, -1.374], [-6.264, 10.439, 0.0], [-10.439, 10.439, 0.0], [-2.088, 6.264, 0.0], [-6.264, 6.264, 0.0], [-10.439, 14.615, 0.0], [2.088, 6.264, 0.0], [-4.176, 10.439, 1.579], [-8.351, 10.439, 1.579], [0.0, 6.264, 1.579], [-4.176, 6.264, 1.579], [-8.351, 14.615, 1.579], [0.0, 2.088, 1.579], [-8.351, 8.351, 3.158], [-8.351, 12.527, 3.158], [-4.176, 4.176, 3.158], [-4.176, 8.351, 3.158], [0.0, 0.0, 3.158], [0.0, 4.176, 3.158], [-6.264, 12.527, 4.531], [-10.439, 12.527, 4.531], [-2.088, 8.351, 4.531], [-6.264, 8.351, 4.531], [2.088, 4.176, 4.531], [-2.088, 4.176, 4.531], [-6.197, 10.461, 5.951], [-10.475, 10.394, 5.894], [-2.128, 6.277, 5.882], [-6.288, 6.28, 5.986], [-10.429, 14.602, 5.871], [2.098, 6.278, 5.879], [0.017, 2.059, 7.448], [-0.011, 6.319, 7.412], [-8.365, 10.273, 7.44], [-8.402, 14.521, 7.512], [-4.153, 10.606, 7.699], [-4.142, 6.387, 7.55], [0.041, 4.216, 8.925], [-0.143, -0.025, 9.016], [-8.688, 12.329, 8.988], [-4.158, 4.2, 9.046], [-3.459, 12.739, 9.418], [-4.192, 8.488, 9.251], [-1.995, 4.281, 10.229], [2.027, 4.083, 10.428], [-10.745, 11.8, 10.41], [-6.913, 11.309, 10.425], [-1.822, 9.392, 10.526], [-5.819, 7.791, 11.101], [-2.518, 6.412, 11.396], [0.793, 6.213, 11.622], [-8.763, 13.323, 11.548], [-5.178, 12.55, 11.585], [0.186, 1.469, 11.739], [-3.657, 8.537, 11.792], [-7.376, 9.495, 11.889], [-0.838, 7.958, 12.131], [-6.776, 14.38, 12.096], [2.174, 2.538, 12.154], [-1.437, 3.203, 12.222], [-7.171, 11.87, 12.736], [2.441, 4.886, 12.767], [-10.666, 12.57, 12.706], [-3.459, 11.141, 12.647], [-4.568, 6.231, 12.627], [-0.986, 5.479, 13.018], [-5.407, 10.002, 13.02], [-9.061, 10.711, 13.176], [-3.09, 4.455, 13.271], [-8.446, 15.6, 13.235], [0.512, 3.73, 13.314], [-2.222, 9.286, 13.368], [-4.165, 7.871, 14.093], [-7.526, 8.654, 14.104], [-6.866, 13.509, 14.248], [-10.393, 14.184, 14.294], [-0.755, 7.205, 14.37], [-1.414, 2.341, 14.346], [-5.293, 11.619, 14.699], [-8.811, 12.327, 14.766], [0.185, 0.5, 14.798], [-2.736, 6.056, 14.849], [-6.096, 6.78, 14.806], [0.856, 5.352, 14.866], [-2.365, 8.486, 15.493], [-3.053, 3.635, 15.498], [-5.67, 9.197, 15.311], [-8.503, 14.764, 15.438], [-9.132, 9.881, 15.377], [0.493, 2.912, 15.497], [-3.783, 10.385, 15.986], [-4.58, 5.496, 16.02], [-7.174, 11.04, 15.872], [2.47, 4.073, 15.938], [-10.702, 11.732, 15.893], [-1.069, 4.79, 15.936], [-5.978, 7.626, 16.977], [-2.586, 6.863, 17.049], [-5.254, 12.452, 16.943], [0.211, 1.282, 17.03], [-8.786, 13.128, 16.99], [0.887, 6.173, 17.043], [-7.482, 9.444, 17.479], [-4.044, 8.76, 17.55], [-6.833, 14.295, 17.462], [-1.343, 3.168, 17.5], [2.179, 2.444, 17.488], [-0.64, 8.042, 17.544], [-3.671, 11.197, 18.171], [-4.439, 6.325, 18.223], [-7.136, 11.865, 18.097], [2.495, 4.886, 18.154], [-10.682, 12.536, 18.124], [-0.981, 5.599, 18.178], [-2.185, 9.334, 18.739], [-2.925, 4.46, 18.693], [-5.629, 10.027, 18.684], [-8.474, 15.572, 18.621], [-9.113, 10.702, 18.577], [0.552, 3.709, 18.629], [-7.561, 8.627, 19.732], [-4.093, 7.934, 19.784], [-6.926, 13.486, 19.678], [-1.412, 2.331, 19.702], [-10.465, 14.151, 19.695], [-0.672, 7.212, 19.738], [-6.034, 6.768, 20.294], [-2.602, 6.07, 20.293], [-5.354, 11.642, 20.236], [0.09, 0.485, 20.224], [-8.874, 12.322, 20.133], [0.817, 5.32, 20.206]]}, "structure_relaxed_in_r2scan": {"lattice_angstrom": [[4.176, 4.176, 0.0], [-12.527, 12.527, 0.0], [0.939, 2.368, 35.924]], "species": ["Ni", "Ni", "Ni", "Ni", "Ni", "Ni", "Si", "Si", "Si", "Si", "Si", "Si", "Si", "Si", "Si", "Si", "Si", "Si", "Ni", "Ni", "Ni", "Ni", "Ni", "Ni", "Ni", "Ni", "Ni", "Ni", "Ni", "Ni", "Ga", "Ga", "Ga", "Ni", "Sb", "Sb", "Ga", "Ga", "Ga", "Sb", "Sb", "Sb", "Ga", "Ga", "Ga", "Ga", "Ga", "Ga", "As", "As", "As", "As", "As", "As", "Ga", "Ga", "Ga", "Ga", "Ga", "Ga", "Sb", "Sb", "Sb", "Sb", "Sb", "Sb", "Ga", "Ga", "Ga", "Ga", "Ga", "Ga", "As", "As", "As", "As", "As", "As", "Ga", "Ga", "Ga", "Ga", "Ga", "Ga", "Sb", "Sb", "Sb", "Sb", "Sb", "Sb", "Ga", "Ga", "Ga", "Ga", "Ga", "Ga", "As", "As", "As", "As", "As", "As", "Ga", "Ga", "Ga", "Ga", "Ga", "Ga", "Sb", "Sb", "Sb", "Sb", "Sb", "Sb", "Ga", "Ga", "Ga", "Ga", "Ga", "Ga", "As", "As", "As", "As", "As", "Ga", "Ga", "Ga", "Ga", "Ga", "Ga", "Ni", "Ni", "Ni", "Ni", "Ni", "Ni", "Ni", "Ni", "Ni", "Ni", "Ni", "Ni", "Si", "Si", "Si", "Si", "Si", "Si", "Si", "Si", "Si", "Si", "Si", "Si", "Ni", "Ni", "Ni", "Ni", "Ni", "Ni", "Ni", "Ni", "Ni", "Ni", "Ni", "Ni", "Si", "Si", "Si", "Si", "Si", "Si", "Si", "Si", "Si", "Si", "Si", "Si", "Ni", "Ni", "Ni", "Ni", "Ni", "Ni", "Ni", "Ni", "Ni", "Ni", "Ni", "Ni", "Si", "Si", "Si", "Si", "Si", "Si", "Si", "Si", "Si", "Si", "Si", "Si", "Ni", "Ni", "Ni", "Ni", "Ni", "Ni"], "cartesian_positions_angstrom": [[-6.008, 11.689, -15.153], [0.275, 5.433, -15.023], [-9.534, 12.366, -15.076], [-0.457, 0.535, -15.048], [-6.661, 6.837, -14.998], [-3.164, 6.163, -14.946], [-7.554, 13.462, -14.612], [-8.252, 8.631, -14.547], [-4.702, 8.002, -14.445], [1.496, 1.653, -14.438], [-1.975, 2.369, -14.422], [-1.184, 7.306, -14.357], [0.026, 3.756, -13.56], [-6.29, 10.131, -13.568], [-9.835, 10.747, -13.552], [-2.706, 9.409, -13.401], [-3.262, 4.607, -13.318], [3.356, 3.242, -13.381], [-7.945, 11.935, -12.961], [-4.93, 6.396, -12.871], [-4.328, 11.22, -12.944], [-11.292, 12.563, -12.824], [-1.152, 5.641, -12.778], [1.785, 4.998, -12.782], [-7.56, 14.335, -12.533], [-8.23, 9.523, -12.483], [-4.585, 8.86, -12.332], [-1.03, 8.239, -12.27], [-1.763, 3.23, -12.293], [1.482, 2.53, -12.306], [-2.896, 6.989, -11.763], [-6.622, 7.812, -11.69], [-6.003, 12.656, -11.758], [-6.342, 10.383, -11.342], [-9.384, 13.518, -11.103], [-0.488, 1.304, -11.146], [0.454, 6.71, -11.199], [0.096, 4.117, -10.982], [-11.166, 11.222, -10.557], [-4.833, 5.856, -10.252], [-4.212, 10.312, -10.155], [-8.455, 10.314, -10.019], [-8.282, 16.542, -8.733], [0.078, 7.641, -8.653], [-8.468, 12.647, -8.638], [-4.2, 8.105, -8.64], [0.064, 4.935, -8.659], [-4.216, 12.411, -8.453], [-6.352, 12.551, -7.227], [-10.484, 12.642, -7.203], [-2.062, 8.204, -7.324], [-6.262, 8.267, -7.208], [2.14, 4.235, -7.375], [-2.026, 4.196, -7.389], [-6.28, 10.421, -5.892], [-10.443, 10.502, -5.889], [-2.105, 6.182, -5.902], [-6.26, 6.139, -5.913], [-10.446, 14.736, -5.892], [2.14, 6.303, -5.954], [-4.176, 10.439, -4.326], [-8.351, 10.439, -4.326], [0.0, 6.264, -4.326], [-4.176, 6.264, -4.326], [-8.351, 14.615, -4.326], [0.0, 2.088, -4.326], [-8.351, 8.351, -2.748], [-8.351, 12.527, -2.748], [-4.176, 4.176, -2.748], [-4.176, 8.351, -2.748], [0.0, 0.0, -2.748], [0.0, 4.176, -2.748], [-6.264, 12.527, -1.374], [-10.439, 12.527, -1.374], [-2.088, 8.351, -1.374], [-6.264, 8.351, -1.374], [2.088, 4.176, -1.374], [-2.088, 4.176, -1.374], [-6.264, 10.439, 0.0], [-10.439, 10.439, 0.0], [-2.088, 6.264, 0.0], [-6.264, 6.264, 0.0], [-10.439, 14.615, 0.0], [2.088, 6.264, 0.0], [-4.176, 10.439, 1.579], [-8.351, 10.439, 1.579], [0.0, 6.264, 1.579], [-4.176, 6.264, 1.579], [-8.351, 14.615, 1.579], [0.0, 2.088, 1.579], [-8.351, 8.351, 3.158], [-8.351, 12.527, 3.158], [-4.176, 4.176, 3.158], [-4.176, 8.351, 3.158], [0.0, 0.0, 3.158], [0.0, 4.176, 3.158], [-6.264, 12.527, 4.531], [-10.439, 12.527, 4.531], [-2.088, 8.351, 4.531], [-6.264, 8.351, 4.531], [2.088, 4.176, 4.531], [-2.088, 4.176, 4.531], [-6.217, 10.471, 5.954], [-10.477, 10.391, 5.895], [-2.13, 6.269, 5.881], [-6.287, 6.277, 5.992], [-10.43, 14.605, 5.876], [2.103, 6.285, 5.881], [0.023, 2.089, 7.459], [-0.007, 6.338, 7.395], [-8.378, 10.26, 7.45], [-8.4, 14.538, 7.515], [-4.166, 10.582, 7.696], [-4.138, 6.396, 7.548], [0.049, 4.264, 8.92], [-0.118, -0.001, 9.012], [-8.699, 12.338, 8.967], [-4.169, 4.205, 9.032], [-3.473, 12.684, 9.399], [-4.188, 8.474, 9.289], [-2.004, 4.34, 10.183], [2.05, 4.014, 10.407], [-10.74, 11.761, 10.39], [-6.935, 11.316, 10.451], [-1.873, 9.399, 10.474], [-5.825, 7.735, 11.121], [-2.51, 6.431, 11.381], [0.762, 6.247, 11.682], [-8.76, 13.304, 11.545], [-5.171, 12.56, 11.542], [0.192, 1.503, 11.585], [-3.678, 8.556, 11.832], [-7.362, 9.505, 11.892], [-0.835, 7.998, 12.113], [-6.775, 14.38, 12.084], [2.2, 2.521, 12.132], [-1.424, 3.218, 12.162], [-7.176, 11.88, 12.749], [2.456, 4.875, 12.666], [-10.698, 12.579, 12.683], [-3.491, 11.15, 12.666], [-4.524, 6.223, 12.662], [-1.001, 5.502, 13.007], [-5.422, 9.991, 13.024], [-9.065, 10.699, 13.163], [-3.064, 4.451, 13.265], [-8.436, 15.571, 13.222], [0.513, 3.733, 13.266], [-2.22, 9.316, 13.344], [-4.147, 7.865, 14.118], [-7.536, 8.648, 14.112], [-6.899, 13.526, 14.24], [-10.432, 14.191, 14.256], [-0.735, 7.217, 14.351], [-1.423, 2.328, 14.265], [-5.325, 11.617, 14.69], [-8.851, 12.32, 14.738], [0.149, 0.488, 14.762], [-2.688, 6.038, 14.858], [-6.098, 6.779, 14.806], [0.866, 5.332, 14.843], [-2.345, 8.49, 15.484], [-3.02, 3.611, 15.493], [-5.684, 9.185, 15.329], [-8.548, 14.755, 15.43], [-9.159, 9.874, 15.375], [0.472, 2.902, 15.461], [-3.795, 10.389, 15.972], [-4.546, 5.5, 16.015], [-7.206, 11.05, 15.867], [2.448, 4.081, 15.96], [-10.74, 11.732, 15.89], [-1.049, 4.787, 15.951], [-5.967, 7.602, 16.98], [-2.549, 6.859, 17.041], [-5.267, 12.433, 16.933], [0.23, 1.288, 17.004], [-8.789, 13.107, 16.964], [0.934, 6.152, 17.027], [-7.482, 9.438, 17.452], [-4.023, 8.755, 17.541], [-6.844, 14.302, 17.452], [-1.304, 3.178, 17.522], [2.2, 2.456, 17.495], [-0.599, 8.05, 17.547], [-3.675, 11.192, 18.17], [-4.408, 6.326, 18.227], [-7.155, 11.866, 18.096], [2.534, 4.9, 18.174], [-10.686, 12.553, 18.112], [-0.938, 5.614, 18.19], [-2.161, 9.325, 18.747], [-2.884, 4.458, 18.725], [-5.63, 10.002, 18.675], [-8.456, 15.562, 18.668], [-9.122, 10.688, 18.58], [0.59, 3.713, 18.664], [-7.594, 8.626, 19.719], [-4.109, 7.945, 19.779], [-6.956, 13.489, 19.664], [-1.388, 2.346, 19.726], [-10.463, 14.157, 19.697], [-0.676, 7.237, 19.752], [-6.058, 6.767, 20.298], [-2.605, 6.075, 20.308], [-5.396, 11.616, 20.218], [0.107, 0.469, 20.249], [-8.891, 12.298, 20.143], [0.835, 5.323, 20.227]]}}, {"contact_face": "(001)", "contact_strains_percent": [5.5, -3.3], "area_angstrom2": 87.2, "formula": "As20Ga44Ni61Sb20Si50", "electron_barrier_eV": 0.06, "hole_barrier_eV": 0.35, "interface_energy_J_per_m2": 1.14, "k_mesh": [6, 2, 1], "largest_force_eV_per_angstrom": 0.081, "relaxation_settled": true, "thickest_mixed_layer_angstrom": 0.1, "contact_atoms": 111, "contact_atoms_over_3.6_angstrom_from_the_semiconductors": 65, "structure_from_the_learned_potential": {"lattice_angstrom": [[4.176, 4.176, 0.0], [-12.527, 8.351, 0.0], [5.856, -1.58, 39.127]], "species": ["Ni", "Ni", "Ni", "Ni", "Ni", "Si", "Si", "Si", "Si", "Si", "Ni", "Si", "Si", "Si", "Si", "Si", "Ni", "Ni", "Ni", "Ni", "Ni", "Ni", "Ni", "Ni", "Ni", "Ni", "Ga", "Ga", "Ga", "Ga", "Sb", "Sb", "Sb", "Sb", "Sb", "Ga", "Ga", "Ga", "Ga", "Ga", "As", "As", "As", "As", "As", "Ga", "Ga", "Ga", "Ga", "Ga", "Sb", "Sb", "Sb", "Sb", "Sb", "Ga", "Ga", "Ga", "Ga", "Ga", "As", "As", "As", "As", "As", "Ga", "Ga", "Ga", "Ga", "Ga", "Sb", "Sb", "Sb", "Sb", "Sb", "Ga", "Ga", "Ga", "Ga", "Ga", "As", "As", "As", "As", "As", "Ga", "Ga", "Ga", "Ga", "Ga", "Sb", "Sb", "Sb", "Sb", "Sb", "Ga", "Ga", "Ga", "Ga", "Ga", "As", "As", "As", "As", "Ga", "As", "Ga", "Ga", "Ga", "Ga", "Ni", "Ni", "Ni", "Ni", "Ni", "Ni", "Ni", "Ni", "Ni", "Ni", "Si", "Si", "Si", "Si", "Si", "Si", "Si", "Si", "Si", "Si", "Ni", "Ni", "Ni", "Ni", "Ni", "Ni", "Ni", "Ni", "Ni", "Ni", "Si", "Si", "Si", "Si", "Si", "Si", "Si", "Si", "Si", "Si", "Ni", "Ni", "Ni", "Ni", "Ni", "Ni", "Ni", "Ni", "Ni", "Ni", "Si", "Si", "Si", "Si", "Si", "Si", "Si", "Si", "Si", "Si", "Ni", "Ni", "Ni", "Ni", "Ni", "Ni", "Ni", "Ni", "Ni", "Ni", "Si", "Si", "Si", "Si", "Si", "Si", "Si", "Si", "Si", "Si", "Ni", "Ni", "Ni", "Ni", "Ni"], "cartesian_positions_angstrom": [[-5.273, 3.794, -15.171], [-4.468, 8.787, -15.061], [-1.801, 2.95, -15.091], [1.476, 2.085, -14.975], [-8.078, 9.719, -14.972], [-3.344, 4.947, -14.635], [0.068, 4.117, -14.441], [-9.233, 11.703, -14.313], [-6.653, 5.672, -14.494], [-6.06, 10.484, -14.223], [-6.587, 7.983, -13.981], [-1.439, 6.324, -13.601], [-4.552, 7.069, -13.576], [-11.381, 8.786, -13.4], [2.041, 5.566, -13.492], [-8.694, 8.308, -13.265], [-8.286, 6.11, -12.995], [-2.689, 8.182, -13.056], [-3.644, 3.221, -13.263], [-0.116, 2.446, -12.877], [-9.755, 10.183, -12.69], [0.128, 5.125, -12.384], [-3.279, 5.709, -12.414], [3.474, 4.277, -12.194], [-10.294, 7.258, -12.036], [-5.981, 6.436, -11.903], [-1.821, 3.924, -12.013], [-5.934, 8.92, -11.847], [1.458, 3.393, -11.356], [-5.105, 4.136, -11.57], [-8.15, 10.521, -10.677], [-8.103, 6.342, -10.45], [-0.675, 1.962, -10.245], [0.394, 6.206, -10.132], [-4.048, 6.41, -10.171], [-8.34, 8.475, -8.848], [-0.057, 4.094, -8.569], [-8.37, 12.366, -8.689], [-4.199, 4.282, -8.602], [-4.141, 8.537, -8.653], [-10.413, 8.369, -7.385], [-2.095, 8.38, -7.252], [-6.278, 8.421, -7.36], [2.082, 4.079, -7.269], [-2.128, 4.162, -7.213], [-6.258, 10.471, -5.934], [-2.092, 6.276, -5.88], [-6.261, 6.322, -5.917], [-10.439, 10.382, -5.896], [-2.09, 2.034, -5.896], [-8.351, 6.264, -4.326], [0.0, 6.264, -4.326], [-4.176, 6.264, -4.326], [-8.351, 10.439, -4.326], [0.0, 2.088, -4.326], [-8.351, 8.351, -2.748], [-4.176, 4.176, -2.748], [-4.176, 8.351, -2.748], [0.0, 0.0, -2.748], [0.0, 4.176, -2.748], [-10.439, 8.351, -1.374], [-2.088, 8.351, -1.374], [-6.264, 8.351, -1.374], [2.088, 4.176, -1.374], [-2.088, 4.176, -1.374], [-6.264, 10.439, 0.0], [-2.088, 6.264, 0.0], [-6.264, 6.264, 0.0], [-10.439, 10.439, 0.0], [-2.088, 2.088, 0.0], [-8.351, 6.264, 1.579], [0.0, 6.264, 1.579], [-4.176, 6.264, 1.579], [-8.351, 10.439, 1.579], [0.0, 2.088, 1.579], [-8.351, 8.351, 3.158], [-4.176, 4.176, 3.158], [-4.176, 8.351, 3.158], [0.0, 0.0, 3.158], [0.0, 4.176, 3.158], [-10.439, 8.351, 4.531], [-2.088, 8.351, 4.531], [-6.264, 8.351, 4.531], [2.088, 4.176, 4.531], [-2.088, 4.176, 4.531], [-6.233, 10.431, 5.924], [-2.12, 6.276, 5.918], [-6.178, 6.285, 5.914], [-10.471, 10.424, 5.885], [-2.126, 2.083, 5.904], [-8.384, 10.344, 7.45], [-0.039, 2.068, 7.471], [-8.264, 6.291, 7.469], [-0.043, 6.274, 7.511], [-4.128, 6.313, 7.628], [3.982, 4.091, 8.952], [-0.106, 4.151, 9.06], [-4.089, 4.137, 9.168], [-8.476, 8.328, 9.147], [-3.952, 8.482, 9.179], [-10.695, 7.867, 10.337], [1.951, 3.905, 10.363], [-2.085, 3.987, 10.596], [-6.045, 4.701, 10.609], [-5.463, 9.686, 10.731], [-7.393, 8.232, 11.468], [-10.396, 10.038, 11.571], [-3.882, 7.274, 11.732], [-1.102, 1.817, 11.754], [-0.371, 6.557, 12.017], [-5.946, 6.37, 12.273], [-12.116, 8.176, 12.475], [-2.339, 5.457, 12.4], [-9.226, 7.221, 12.448], [1.195, 4.707, 12.518], [-2.006, 8.087, 12.911], [-2.656, 3.099, 13.096], [-5.533, 8.914, 13.022], [-8.569, 9.707, 13.079], [0.619, 2.36, 13.291], [-4.263, 5.039, 13.506], [-7.744, 5.812, 13.543], [2.707, 3.325, 13.637], [-0.746, 4.225, 13.645], [-6.76, 10.875, 13.742], [-5.684, 7.184, 14.455], [-2.302, 6.432, 14.49], [1.139, 5.621, 14.625], [-8.942, 8.077, 14.588], [0.325, 0.621, 14.658], [-4.562, 3.408, 15.079], [-3.756, 8.367, 15.082], [-10.251, 10.08, 15.212], [-1.144, 2.586, 15.201], [-7.03, 9.199, 15.199], [-7.453, 6.692, 15.785], [-4.151, 5.887, 15.725], [-10.734, 7.575, 15.902], [2.66, 4.229, 15.864], [-0.763, 5.088, 15.807], [-6.066, 4.722, 16.316], [-2.706, 3.918, 16.323], [-5.181, 9.727, 16.387], [-8.456, 10.58, 16.45], [0.716, 3.077, 16.372], [-7.11, 8.335, 17.35], [-3.82, 7.509, 17.28], [-10.422, 9.24, 17.406], [-1.265, 1.72, 17.376], [-0.482, 6.731, 17.305], [-5.724, 6.347, 17.868], [-2.408, 5.549, 17.87], [-9.02, 7.197, 17.913], [-8.155, 12.238, 17.948], [0.978, 4.727, 17.904], [-1.995, 8.042, 18.536], [-2.826, 3.053, 18.548], [-5.266, 8.859, 18.566], [-8.566, 9.711, 18.623], [0.577, 2.222, 18.596], [-7.542, 5.862, 19.136], [-4.24, 5.001, 19.119], [-6.66, 10.887, 19.163], [2.505, 3.384, 19.118], [-0.893, 4.214, 19.096], [-5.574, 7.205, 20.058], [-2.293, 6.392, 20.061], [-8.868, 8.061, 20.119], [0.284, 0.573, 20.138], [1.045, 5.585, 20.098], [-6.933, 9.215, 20.665], [-3.676, 8.385, 20.644], [-10.315, 10.085, 20.647], [-1.23, 2.588, 20.631], [-4.568, 3.39, 20.699], [-7.375, 6.712, 21.338], [-4.125, 5.859, 21.32], [-10.7, 7.572, 21.344], [2.588, 4.24, 21.302], [-0.807, 5.07, 21.322], [-6.051, 4.732, 21.946], [-2.721, 3.933, 21.937], [-5.119, 9.751, 21.929], [-8.451, 10.578, 21.835], [0.649, 3.083, 21.794], [-7.012, 8.339, 22.869], [-3.866, 7.517, 22.796], [-10.371, 9.228, 22.864], [-1.286, 1.707, 22.817], [-0.584, 6.715, 22.864], [-5.669, 6.323, 23.535], [-2.579, 5.566, 23.563], [-8.959, 7.23, 23.433], [-8.137, 12.23, 23.342], [0.95, 4.728, 23.347]]}, "structure_relaxed_in_r2scan": {"lattice_angstrom": [[4.176, 4.176, 0.0], [-12.527, 8.351, 0.0], [5.847, -1.592, 39.124]], "species": ["Ni", "Ni", "Ni", "Ni", "Ni", "Si", "Si", "Si", "Si", "Si", "Ni", "Si", "Si", "Si", "Si", "Si", "Ni", "Ni", "Ni", "Ni", "Ni", "Ni", "Ni", "Ni", "Ni", "Ni", "Ga", "Ga", "Ga", "Ga", "Sb", "Sb", "Sb", "Sb", "Sb", "Ga", "Ga", "Ga", "Ga", "Ga", "As", "As", "As", "As", "As", "Ga", "Ga", "Ga", "Ga", "Ga", "Sb", "Sb", "Sb", "Sb", "Sb", "Ga", "Ga", "Ga", "Ga", "Ga", "As", "As", "As", "As", "As", "Ga", "Ga", "Ga", "Ga", "Ga", "Sb", "Sb", "Sb", "Sb", "Sb", "Ga", "Ga", "Ga", "Ga", "Ga", "As", "As", "As", "As", "As", "Ga", "Ga", "Ga", "Ga", "Ga", "Sb", "Sb", "Sb", "Sb", "Sb", "Ga", "Ga", "Ga", "Ga", "Ga", "As", "As", "As", "As", "Ga", "As", "Ga", "Ga", "Ga", "Ga", "Ni", "Ni", "Ni", "Ni", "Ni", "Ni", "Ni", "Ni", "Ni", "Ni", "Si", "Si", "Si", "Si", "Si", "Si", "Si", "Si", "Si", "Si", "Ni", "Ni", "Ni", "Ni", "Ni", "Ni", "Ni", "Ni", "Ni", "Ni", "Si", "Si", "Si", "Si", "Si", "Si", "Si", "Si", "Si", "Si", "Ni", "Ni", "Ni", "Ni", "Ni", "Ni", "Ni", "Ni", "Ni", "Ni", "Si", "Si", "Si", "Si", "Si", "Si", "Si", "Si", "Si", "Si", "Ni", "Ni", "Ni", "Ni", "Ni", "Ni", "Ni", "Ni", "Ni", "Ni", "Si", "Si", "Si", "Si", "Si", "Si", "Si", "Si", "Si", "Si", "Ni", "Ni", "Ni", "Ni", "Ni"], "cartesian_positions_angstrom": [[-5.26, 3.791, -15.171], [-4.478, 8.797, -15.057], [-1.796, 2.965, -15.118], [1.431, 2.129, -15.0], [-8.034, 9.689, -15.011], [-3.347, 4.961, -14.613], [0.057, 4.151, -14.46], [-9.232, 11.706, -14.362], [-6.649, 5.659, -14.472], [-6.056, 10.488, -14.217], [-6.603, 7.978, -13.949], [-1.4, 6.337, -13.581], [-4.556, 7.08, -13.579], [-11.395, 8.802, -13.429], [2.068, 5.588, -13.532], [-8.714, 8.32, -13.288], [-8.274, 6.119, -12.984], [-2.701, 8.178, -13.034], [-3.599, 3.252, -13.243], [-0.082, 2.474, -12.88], [-9.763, 10.197, -12.731], [0.194, 5.129, -12.403], [-3.276, 5.736, -12.41], [3.462, 4.294, -12.24], [-10.295, 7.25, -12.052], [-5.96, 6.461, -11.875], [-1.785, 3.98, -11.992], [-5.913, 8.933, -11.827], [1.486, 3.4, -11.348], [-5.071, 4.178, -11.62], [-8.166, 10.554, -10.682], [-8.078, 6.338, -10.444], [-0.674, 1.959, -10.25], [0.302, 6.169, -10.125], [-4.0, 6.41, -10.149], [-8.37, 8.48, -8.872], [-0.073, 4.09, -8.548], [-8.369, 12.399, -8.673], [-4.181, 4.279, -8.586], [-4.159, 8.541, -8.647], [-10.414, 8.358, -7.362], [-2.094, 8.378, -7.247], [-6.292, 8.409, -7.36], [2.072, 4.057, -7.252], [-2.131, 4.136, -7.178], [-6.258, 10.456, -5.934], [-2.092, 6.28, -5.881], [-6.259, 6.324, -5.92], [-10.439, 10.364, -5.887], [-2.096, 2.002, -5.893], [-8.351, 6.264, -4.326], [0.0, 6.264, -4.326], [-4.176, 6.264, -4.326], [-8.351, 10.439, -4.326], [0.0, 2.088, -4.326], [-8.351, 8.351, -2.748], [-4.176, 4.176, -2.748], [-4.176, 8.351, -2.748], [0.0, 0.0, -2.748], [0.0, 4.176, -2.748], [-10.439, 8.351, -1.374], [-2.088, 8.351, -1.374], [-6.264, 8.351, -1.374], [2.088, 4.176, -1.374], [-2.088, 4.176, -1.374], [-6.264, 10.439, 0.0], [-2.088, 6.264, 0.0], [-6.264, 6.264, 0.0], [-10.439, 10.439, 0.0], [-2.088, 2.088, 0.0], [-8.351, 6.264, 1.579], [0.0, 6.264, 1.579], [-4.176, 6.264, 1.579], [-8.351, 10.439, 1.579], [0.0, 2.088, 1.579], [-8.351, 8.351, 3.158], [-4.176, 4.176, 3.158], [-4.176, 8.351, 3.158], [0.0, 0.0, 3.158], [0.0, 4.176, 3.158], [-10.439, 8.351, 4.531], [-2.088, 8.351, 4.531], [-6.264, 8.351, 4.531], [2.088, 4.176, 4.531], [-2.088, 4.176, 4.531], [-6.217, 10.432, 5.929], [-2.116, 6.275, 5.924], [-6.167, 6.287, 5.919], [-10.459, 10.423, 5.888], [-2.108, 2.083, 5.904], [-8.368, 10.364, 7.454], [-0.024, 2.078, 7.473], [-8.242, 6.299, 7.472], [-0.029, 6.303, 7.488], [-4.122, 6.311, 7.635], [3.985, 4.107, 8.979], [-0.101, 4.189, 9.017], [-4.07, 4.138, 9.178], [-8.477, 8.339, 9.144], [-3.942, 8.482, 9.181], [-10.649, 7.836, 10.328], [1.938, 3.89, 10.344], [-2.038, 4.016, 10.555], [-6.022, 4.701, 10.622], [-5.478, 9.638, 10.746], [-7.415, 8.235, 11.495], [-10.463, 10.051, 11.526], [-3.893, 7.273, 11.771], [-1.14, 1.871, 11.76], [-0.372, 6.537, 11.999], [-5.965, 6.359, 12.292], [-12.163, 8.155, 12.458], [-2.347, 5.439, 12.394], [-9.247, 7.198, 12.431], [1.19, 4.702, 12.5], [-2.0, 8.092, 12.933], [-2.704, 3.097, 13.161], [-5.528, 8.888, 13.047], [-8.629, 9.698, 13.07], [0.605, 2.333, 13.272], [-4.26, 5.041, 13.516], [-7.756, 5.802, 13.536], [2.67, 3.325, 13.641], [-0.753, 4.218, 13.625], [-6.787, 10.856, 13.718], [-5.677, 7.161, 14.469], [-2.273, 6.412, 14.486], [1.17, 5.587, 14.617], [-8.957, 8.06, 14.581], [0.323, 0.602, 14.628], [-4.556, 3.42, 15.101], [-3.741, 8.359, 15.084], [-10.269, 10.076, 15.208], [-1.144, 2.607, 15.207], [-7.034, 9.186, 15.184], [-7.457, 6.694, 15.786], [-4.13, 5.898, 15.748], [-10.745, 7.565, 15.888], [2.667, 4.238, 15.859], [-0.738, 5.1, 15.803], [-6.056, 4.721, 16.327], [-2.691, 3.923, 16.324], [-5.188, 9.72, 16.385], [-8.47, 10.568, 16.447], [0.72, 3.078, 16.368], [-7.142, 8.346, 17.348], [-3.819, 7.528, 17.302], [-10.454, 9.235, 17.392], [-1.282, 1.734, 17.361], [-0.476, 6.734, 17.315], [-5.726, 6.357, 17.858], [-2.405, 5.556, 17.869], [-9.05, 7.2, 17.899], [-8.196, 12.241, 17.931], [0.971, 4.729, 17.887], [-1.983, 8.042, 18.552], [-2.824, 3.06, 18.556], [-5.297, 8.871, 18.569], [-8.607, 9.712, 18.624], [0.551, 2.225, 18.594], [-7.554, 5.868, 19.11], [-4.236, 5.027, 19.116], [-6.696, 10.893, 19.141], [2.478, 3.394, 19.118], [-0.892, 4.233, 19.093], [-5.573, 7.208, 20.052], [-2.271, 6.388, 20.076], [-8.882, 8.044, 20.101], [0.281, 0.56, 20.119], [1.077, 5.571, 20.081], [-6.953, 9.218, 20.643], [-3.666, 8.387, 20.616], [-10.326, 10.088, 20.638], [-1.207, 2.596, 20.617], [-4.522, 3.387, 20.666], [-7.371, 6.705, 21.319], [-4.117, 5.863, 21.325], [-10.711, 7.572, 21.33], [2.592, 4.247, 21.302], [-0.77, 5.075, 21.318], [-6.035, 4.705, 21.916], [-2.692, 3.931, 21.936], [-5.126, 9.747, 21.89], [-8.464, 10.587, 21.824], [0.658, 3.072, 21.807], [-7.036, 8.337, 22.84], [-3.878, 7.55, 22.778], [-10.385, 9.225, 22.852], [-1.297, 1.714, 22.815], [-0.592, 6.717, 22.865], [-5.658, 6.312, 23.501], [-2.62, 5.568, 23.556], [-8.984, 7.228, 23.392], [-8.162, 12.231, 23.344], [0.929, 4.727, 23.349]]}}], "notes_on_the_results": {"notes": ["at electron barriers under 0.19 eV the Fermi level is inside r²SCAN's own conduction band, whose electrons may hold the barrier up", "the search could add or remove atoms at the chemical potentials given, as if from a reservoir, and the interface energy includes what that gained; had the two crystals been their only source, with pure elements left over or the alloy's proportions shifted, the same cells would give 1.62 J/m², or less if those elements reacted in turn", "along (001) this ordered alloy is a stack of pure planes, and the search tried only three of each face's four endings, so which parent compound's layer meets the contact, and a surplus of up to a plane, may come from that limit or from only a slight preference"]}, "run_times": ["structure search with the learned potential PET-MAD, 5 runs (141 to 231 atoms): 874 to 1,636 s each on 16 vCPUs (AMD EPYC).", "r²SCAN relaxation in our DFT code, 2 runs (141 to 195 atoms): 123 to 346 s each on 16 vCPUs (AMD EPYC, Intel Xeon).", "r²SCAN single point in our DFT code (141 atoms): 2,594 s on 16 vCPUs (Intel Xeon).", "r²SCAN relaxation in our DFT code, 2 runs (209 to 211 atoms): 159 to 188 s each on 60 vCPUs (AMD EPYC).", "r²SCAN single point in our DFT code, 3 runs (195 to 211 atoms): 146 to 324 s each on 60 vCPUs (AMD EPYC)."]}